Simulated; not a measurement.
{"formula": "ZnVO3", "space_group": "P-1", "property": "Bader charges", "method": {"name": "r²SCAN+U (U = 1 eV on V), with Bader's analysis of the density", "program": "our DFT code", "known_error": "In our tests on over 100 crystals, our DFT code's and VASP's mean charges of an element differed by 0.01 e in the median, and by about 0.3 e at most, in perchlorates, where our DFT code's match a calculation with all the electrons."}, "notes": ["Sites are numbered by element in the order of the structure's list, and are given only where an element's atoms differ by 0.05 e or more.", "A Bader charge is not an oxidation state: in a salt it's usually smaller, and in an alloy it also counts how the atoms share the space.", "Our own script averages the atoms' charges, and gives any maximum of the density on a bond between two like atoms of a non-metal or metalloid to those atoms.", "The remaining notes are on the crystal's structure and ground state.", "r²SCAN+U can choose the wrong magnetic order, or give one to a crystal that really has none.", "A U can give moments to a compound with one d electron that really has none, as it does the metal SrVO₃, and VO₂, whose ions really pair."], "caution": "The crystal's structure or ground state is in some doubt; see the notes after the results.", "structure": {"cell": {"a": 5.367, "b": 5.481, "c": 5.736, "alpha": 66.36, "beta": 65.74, "gamma": 68.37}, "sites": [["Zn", "2i", 0.0652, 0.4159, 0.2486], ["V", "2i", 0.2453, 0.9093, 0.1002], ["O", "2i", 0.0494, 0.7724, 0.956], ["O", "2i", 0.1964, 0.6537, 0.3959], ["O", "2i", 0.4051, 0.1369, 0.1559]], "relaxed_in": "r²SCAN+U (U = 1 eV on V)", "starting_structure": "a calculated one from the Alexandria database"}, "values": {"mean_charges_e": {"Zn": 1.38, "V": 2.14, "O": -1.18}, "charges_of_unlike_sites_e": {"O1": -1.25, "O2": -1.1, "O3": -1.17}, "mean_basin_volumes_Å3": {"Zn": 10.5, "V": 7.8, "O": 16.2}}, "ground_state": {"method": "r²SCAN+U", "program": "our DFT code", "energy_above_hull_meV_per_atom": 104, "magnetic_order": "ferromagnetic", "kind_of_order_is_decided_in_this_method": false}, "notes_on_the_results": {"notes": ["The remaining notes are on the crystal's structure and ground state.", "Another structure of this formula, one built by analogy with a form of MgVO₃, in space group Cmcm, lies 99 meV per atom below the crystal.", "The magnetic order is undecided, since the lowest states are too close to rank with confidence.", "The gap depends on the order: in r²SCAN+U and on the same k-points, another state, with opposed spins and no net moment, has a gap that is 0.26 eV wider."]}, "run_times": {"this_property": ["Our DFT code, r²SCAN+U single point with Bader charges (10 atoms, 288 k-points, spin-polarised): 21 s on 16 vCPUs (AMD EPYC)."]}}